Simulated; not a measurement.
{"formula": "CsAt2F", "space_group": "P4/mmm", "property": "refractive index and optical absorption", "method": {"name": "r²SCAN with spin–orbit coupling, by independent particles, with the shift that would give HSE06's gap without the coupling, and without excitons, local fields or phonons", "program": "dft", "known_error": "In our tests it missed 15 measured gaps of compounds of Tl, Pb or Bi by 0.4 eV on average, mostly too low, and eight refractive indices were 4% too high."}, "notes": ["Each transition is smeared by 0.1 eV, which limits how well an onset is placed.", "The remaining notes are on the crystal's structure and ground state.", "Nearly all the compounds of At from which the hull is built are copies of like elements' compounds, so a missing competing phase is likelier than usual.", "Spin–orbit coupling, left out unless a result names it, is strong in At. In our r²SCAN tests it raised four astatides' formation energies by 0.2 eV per At atom, lowered KAtF₄'s by as much, and narrowed the astatides' gaps by up to 0.9 eV.", "The ground state's two gaps alone don't show whether spin–orbit coupling has inverted the bands.", "With spin–orbit coupling a gap in r²SCAN+rVV10 is usually too narrow, unless the bands are inverted, so it needn't be nearer the real one than the gap without."], "caution": "Some of these results are doubtful; see the notes after them.", "structure": {"cell": {"a": 4.387, "c": 8.178}, "sites": [["Cs", "1a", 0, 0, 0], ["At", "2h", 0.5, 0.5, 0.3217], ["F", "1c", 0.5, 0.5, 0]], "relaxed_in": "r²SCAN+rVV10", "starting_structure": "a guess, made by putting other elements into another crystal's structure, with its cell estimated from like compounds, by learned potentials and a fit to DFT's volumes"}, "values": {"refractive_index_at_long_wavelengths": 2.13, "electronic_permittivity": 4.71, "refractive_index_at_589_nm": 2.31, "refractive_index_at_589_nm_by_polarisation": {"across c": 1.84, "along c": 3.26}, "birefringence_at_long_wavelengths": 0.922, "birefringence_at_589_nm": 1.426, "abbe_number": null, "onset_of_direct_absorption_at_1_per_μm_eV": 1.57, "onset_above_band_gap_eV": 0.53, "onset_of_direct_absorption_at_10_per_μm_eV": 2.7, "direct_absorption_at_589_nm_per_μm": 4.0, "efficiency_of_an_ideal_solar_cell_0.5_μm_thick_by_direct_absorption_percent": 22.7}, "ground_state": {"method": "r²SCAN+rVV10", "program": "dft", "energy_above_hull_meV_per_atom": 30, "magnetic_order": "none"}, "notes_on_the_results": {"notes": ["Every transition is moved up by 0.57 eV, which without the coupling would make the least direct gap 1.67 eV, as in HSE06. The coupling narrows r²SCAN's least direct gap by 0.62 eV, to 0.48 eV, which the shift makes 1.05 eV. It narrows r²SCAN's band gap by 0.46 eV, and the same change turns the 1.51 eV in HSE06 into 1.05 eV.", "Direct absorption that is under 1 per μm, but can still matter in a thick piece, begins at the least direct gap of 1.05 eV.", "Some polarisation reaches 1 per μm at 1.51 eV, and at 2.33 eV all of them do, a spread of 0.83 eV. By axis, it is first reached at 2.33 eV across c and 1.51 eV along c.", "Up to 8 eV, the mean ε₂, smoothed by 0.1 eV, has peaks of 6.1 at 3.1 eV, 2.6 at 5.0 eV and 4.3 at 7.5 eV.", "Light of 589 nm lies above the direct gap, so the index there is the real part of a complex one, which we haven't tested and which can change fast with the wavelength. The mean index rises by 0.0988 from 656 to 486 nm, for an Abbe number of 13.3, which doesn't count, since the crystal absorbs at or near those wavelengths.", "The mean indices, the absorption, its onsets and the efficiency are from n and k averaged over the three principal polarisations, whose permittivities are the eigenvalues of the complex tensor. The electronic permittivity is the mean of those eigenvalues in the static limit, and so needn't be the mean index squared. At 589 nm the three polarisations have indices of 1.84, 1.84 and 3.26, and coefficients 4πk/λ of 0.94, 0.94 and 10 per μm. Where the polarisations differ much, a real film or powder can be far from their mean, depending on its grains' size and orientation.", "Sunlight (AM1.5G) offers 45.7 mA/cm² above the band gap of 1.05 eV, of which a film 500 nm thick on a mirror, with no reflection at its front, absorbs 33.0. With only the radiative loss of a perfect absorber with that gap, a film's efficiency would be 22.7%. That is as uncertain as the absorption near the edge.", "Without the coupling, by the same functional and shift, absorption would reach 1 per μm at 2.89 eV, which is 1.38 eV above its band gap of 1.51 eV; the spread between polarisations would be 0.37 eV; at 589 nm the absorption would be 0.57 per μm and the index 2.18; a film's efficiency would be 11.6%.", "The shift exceeds the unshifted direct gap with the coupling, so the strength of the absorption near the edge is uncertain.", "The remaining notes are on the crystal's structure and ground state.", "At its size, the gap in r²SCAN+rVV10 is typically 20 to 40% too narrow, by our tests, and can be under half the real one."]}, "run_times": {"this_property": ["r²SCAN single point, 2 runs (4 atoms): 7 s (64 k-points) and 13 s (294 k-points) on 4 vCPUs (Intel Xeon).", "r²SCAN single point with band energies, 2 runs (4 atoms, 64 k-points): 9 s (bands at 28 k-points) and 10 s (bands at 65 k-points) on 4 vCPUs (Intel Xeon).", "HSE06 single point with band energies, 2 runs (4 atoms, 108 k-points): 21 s (bands at 2 k-points) and 23 s (bands at 1 k-point) on 16 vCPUs (Intel Xeon).", "r²SCAN+SOC single point with band energies (4 atoms, 64 k-points, with a search for the band edges over many further k-points): 42 s on 16 vCPUs (Intel Xeon).", "r²SCAN+SOC ground state and band symmetries (4 atoms, 144 k-points): 20 s on 16 vCPUs (Intel Xeon).", "r²SCAN+SOC single point with independent-particle optics (4 atoms, 216 k-points, 13,824-point k-mesh for the optics, 54 empty bands): 32 min on 16 vCPUs (Intel Xeon).", "r²SCAN single point with independent-particle optics (4 atoms, 216 k-points, 13,824-point k-mesh for the optics, 27 empty bands): 2.2 min on 16 vCPUs (Intel Xeon).", "r²SCAN single point with independent-particle optics (4 atoms, 100 k-points, 27 empty bands, k·p interpolation between the k-points): 3.4 min on 4 vCPUs (Intel Xeon).", "Together these used 9.9 vCPU-hours."]}}